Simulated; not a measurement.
{"formula": "Ca2GeS4", "space_group": "Pnma", "property": "Raman spectrum", "method": {"name": "harmonic modes at Γ, from force constants by displacements in r²SCAN+rVV10, and Born charges and Raman tensors by perturbation theory in r²SCAN, with Placzek's formula for a powder's areas at 532 nm and 300 K, off resonance", "program": "The DFT code, with our own scripts for the modes, their symmetries and their areas", "known_error": "In our tests on 40 insulators, half of 110 measured Raman lines were met within 1.4%, and nine in ten within 7%; the line of largest area was the one that is measured strongest in 8 of 10 crystals (whose spectra we took from memory), and no efficiency was set against a measured one."}, "notes": ["Strongest means of largest area. Widths aren't calculated, and a narrow line may stand taller.", "Only a few kinds of bond are examined in naming a mode's motion, so it may also stretch others.", "The remaining notes are on the crystal's structure and ground state.", "The gap in r²SCAN+rVV10 is typically 20 to 30% too narrow, by our tests."], "caution": "Some of these results are doubtful; see the notes after them.", "values": {"lines_allowed_by_symmetry": 36, "strongest_line_cm-1": 372, "strongest_line_percent_of_area": 33, "strongest_line_efficiency_1e-9_per_cm_per_sr": 440, "total_efficiency_1e-9_per_cm_per_sr": 1300, "lines": [{"frequency_cm-1": 63, "symmetry": "B3g", "area_percent_of_strongest": 2, "kinetic_energy_and_motion": "Ca 39%, S 38%, Ge 23%"}, {"frequency_cm-1": 78, "symmetry": "Ag", "area_percent_of_strongest": 3, "kinetic_energy_and_motion": "S 44%, Ca 33%, Ge 22%; shifts GeS₄ groups"}, {"frequency_cm-1": 87, "symmetry": "Ag", "area_percent_of_strongest": 2, "kinetic_energy_and_motion": "Ge 47%, S 39%; shifts GeS₄ groups"}, {"frequency_cm-1": 90, "symmetry": "B2g", "area_percent_of_strongest": 2, "kinetic_energy_and_motion": "Ge 51%, S 37%; shifts GeS₄ groups"}, {"frequency_cm-1": 99, "symmetry": "B1g", "area_percent_of_strongest": 2, "kinetic_energy_and_motion": "Ge 60%, S 33%; shifts GeS₄ groups"}, {"frequency_cm-1": 106, "symmetry": "B2g", "area_percent_of_strongest": 1, "kinetic_energy_and_motion": "S 49%, Ge 33%, Ca 18%; shifts GeS₄ groups"}, {"frequency_cm-1": 126, "symmetry": "B3g", "area_percent_of_strongest": 1, "kinetic_energy_and_motion": "S 48%, Ge 35%, Ca 17%"}, {"frequency_cm-1": 144, "symmetry": "B2g", "area_percent_of_strongest": 4, "kinetic_energy_and_motion": "S 62%, Ca 22%, Ge 16%"}, {"frequency_cm-1": 145, "symmetry": "Ag", "area_percent_of_strongest": 2, "kinetic_energy_and_motion": "S 43%, Ca 35%, Ge 22%"}, {"frequency_cm-1": 147, "symmetry": "B1g", "area_percent_of_strongest": 2, "kinetic_energy_and_motion": "S 81%, Ca 19%; turns GeS₄ groups"}, {"frequency_cm-1": 162, "symmetry": "B3g", "area_percent_of_strongest": "<1", "kinetic_energy_and_motion": "S 96%; turns GeS₄ groups"}, {"frequency_cm-1": 164, "symmetry": "Ag", "area_percent_of_strongest": "<1", "kinetic_energy_and_motion": "S 42%, Ca 41%, Ge 17%"}, {"frequency_cm-1": 174, "symmetry": "B1g", "area_percent_of_strongest": "<1", "kinetic_energy_and_motion": "S 100%; turns GeS₄ groups"}, {"frequency_cm-1": 182, "symmetry": "Ag", "area_percent_of_strongest": 1, "kinetic_energy_and_motion": "S 73%, Ca 25%; turns GeS₄ groups"}, {"frequency_cm-1": 183, "symmetry": "B3g", "area_percent_of_strongest": 21, "kinetic_energy_and_motion": "S 89%; bends GeS₄ groups"}, {"frequency_cm-1": 188, "symmetry": "B1g", "area_percent_of_strongest": "<1", "kinetic_energy_and_motion": "Ca 54%, S 46%"}, {"frequency_cm-1": 192, "symmetry": "B2g", "area_percent_of_strongest": "<1", "kinetic_energy_and_motion": "Ca 47%, S 43%"}, {"frequency_cm-1": 204, "symmetry": "B2g", "area_percent_of_strongest": 15, "kinetic_energy_and_motion": "S 53%, Ca 44%"}, {"frequency_cm-1": 215, "symmetry": "B1g", "area_percent_of_strongest": 3, "kinetic_energy_and_motion": "S 95%; bends GeS₄ groups"}, {"frequency_cm-1": 227, "symmetry": "Ag", "area_percent_of_strongest": 5, "kinetic_energy_and_motion": "S 85%; bends GeS₄ groups"}, {"frequency_cm-1": 229, "symmetry": "B2g", "area_percent_of_strongest": 10, "kinetic_energy_and_motion": "S 84%; bends GeS₄ groups"}, {"frequency_cm-1": 236, "symmetry": "B3g", "area_percent_of_strongest": "<1", "kinetic_energy_and_motion": "S 85%; bends GeS₄ groups"}, {"frequency_cm-1": 244, "symmetry": "B3g", "area_percent_of_strongest": 10, "kinetic_energy_and_motion": "S 75%, Ca 25%"}, {"frequency_cm-1": 250, "symmetry": "B1g", "area_percent_of_strongest": 10, "kinetic_energy_and_motion": "S 78%, Ca 15%; bends GeS₄ groups"}, {"frequency_cm-1": 256, "symmetry": "Ag", "area_percent_of_strongest": 9, "kinetic_energy_and_motion": "S 66%, Ca 26%; bends GeS₄ groups"}, {"frequency_cm-1": 264, "symmetry": "B2g", "area_percent_of_strongest": "<1", "kinetic_energy_and_motion": "S 80%, Ge 15%; bends GeS₄ groups"}, {"frequency_cm-1": 277, "symmetry": "Ag", "area_percent_of_strongest": 12, "kinetic_energy_and_motion": "S 68%, Ca 17%, Ge 16%; bends GeS₄ groups"}, {"frequency_cm-1": 279, "symmetry": "B2g", "area_percent_of_strongest": "<1", "kinetic_energy_and_motion": "S 56%, Ca 36%"}, {"frequency_cm-1": 368, "symmetry": "B3g", "area_percent_of_strongest": "<1", "kinetic_energy_and_motion": "S 68%, Ge 31%; stretches Ge–S antisymmetrically"}, {"frequency_cm-1": 369, "symmetry": "Ag", "area_percent_of_strongest": 50, "kinetic_energy_and_motion": "S 80%, Ge 20%; stretches Ge–S"}, {"frequency_cm-1": 372, "symmetry": "B2g", "area_percent_of_strongest": "<1", "kinetic_energy_and_motion": "S 73%, Ge 26%; stretches Ge–S antisymmetrically"}, {"frequency_cm-1": 372, "symmetry": "Ag", "area_percent_of_strongest": 100, "kinetic_energy_and_motion": "S 89%; stretches Ge–S"}, {"frequency_cm-1": 375, "symmetry": "B2g", "area_percent_of_strongest": 2, "kinetic_energy_and_motion": "S 92%; stretches Ge–S"}, {"frequency_cm-1": 378, "symmetry": "B1g", "area_percent_of_strongest": 9, "kinetic_energy_and_motion": "S 67%, Ge 32%; stretches Ge–S antisymmetrically"}, {"frequency_cm-1": 408, "symmetry": "Ag", "area_percent_of_strongest": 18, "kinetic_energy_and_motion": "S 71%, Ge 29%; stretches Ge–S antisymmetrically"}, {"frequency_cm-1": 412, "symmetry": "B2g", "area_percent_of_strongest": "<1", "kinetic_energy_and_motion": "S 70%, Ge 30%; stretches Ge–S antisymmetrically"}], "optical_modes_by_where_symmetry_allows_them": {"Raman": "11Ag + 7B1g + 11B2g + 7B3g", "infrared": "13B1u + 9B2u + 13B3u", "neither Raman nor infrared": "10Au"}, "mean_electronic_permittivity": 4.33}, "structure": {"cell": {"a": 13.603, "b": 8.171, "c": 6.305}, "sites": [["Ca", "4a", 0, 0, 0], ["Ca", "4c", 0.2268, 0.25, 0.4825], ["Ge", "4c", 0.4069, 0.25, 0.9074], ["S", "4c", 0.0582, 0.25, 0.7296], ["S", "4c", 0.4076, 0.25, 0.2554], ["S", "8d", 0.169, 0.5368, 0.2601]], "relaxed_in": "r²SCAN+rVV10", "starting_structure": "a calculated one from the Materials Project"}, "ground_state": {"method": "r²SCAN+rVV10", "program": "dft", "energy_above_hull_meV_per_atom": 0, "magnetic_order": "none"}, "notes_on_the_results": {"notes": ["In the vibration at 372 cm⁻¹, with the largest move of an atom taken as 0.1 Å, the first-order changes of length include −0.03 to +0.11 Å for Ge–S (2.19 to 2.23 Å long, and changing most at 2.23) and −0.08 to +0.02 Å for Ca–S (2.77 to 2.85 Å long, and changing most at 2.84).", "For the three strongest lines, the sites with at least 15% of the kinetic energy are: S3 (71%) and S2 (18%) in the Ag line at 372 cm⁻¹; S1 (74%) and Ge (20%) in the Ag line at 369 cm⁻¹; S2 (61%) and S3 (25%) in the B3g line at 183 cm⁻¹. An element's sites are numbered in the structure's order.", "With a least direct gap of only 2.96 eV in r²SCAN+rVV10, the Raman strengths are rough, and in our test a gap of 1.2 eV gave ZnO the wrong strongest line. They grow fast as a gap narrows, so any error in the gap shows in them, and a laser of 2.33 eV that is near the real gap, or above it, gives other strengths, by resonance.", "A separate calculation of its harmonic spectrum, by frozen waves, found no imaginary mode at its own wavevectors.", "The remaining notes are on the crystal's structure and ground state.", "Learned potentials relaxed some other structures of this formula and put them higher, and DFT didn't calculate them, so one may still be lower."]}, "run_times": {"this_property": ["r²SCAN+rVV10 finite-difference Γ-point phonons with their ground state (28 atoms, 24 k-points): 4.0 min on 16 vCPUs (AMD EPYC).", "r²SCAN DFPT permittivity and Born charges with their ground state (28 atoms, 24 k-points, further k-points of its own for the field's response): 41 s on 16 vCPUs (AMD EPYC).", "r²SCAN DFPT Raman tensors and χ⁽²⁾ with their ground state (28 atoms, 24 k-points, further k-points of its own for the field's response): 3.9 min on 16 vCPUs (AMD EPYC).", "Together these used 2.3 vCPU-hours."]}}